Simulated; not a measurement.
{"material": "Two layers of CdBr₂, parallel", "series": ["One layer on CdBr₂, parallel, on a common lattice: the upper layer changes", "CdBr₂ on one layer, parallel, on a common lattice: the lower layer changes", "Bilayers of one compound, octahedral (T), with a centre of inversion: the compound changes"], "method": "Plane-wave PAW DFT in VASP, with static nuclei and a dipole correction, for a free-standing stack. It's relaxed in r²SCAN+rVV10 at 380 eV and 12×12 k-points, and again in each of rev-vdW-DF2, optB86b-vdW and LDA, on that method's own lattice. The lattice is the lone layer's. HSE06-D3(BJ) gives single points on the r²SCAN+rVV10 structures, at 350 eV and 6×6 k-points. Levels are generalised Kohn–Sham ones, on the mesh and the lines of symmetry, or for HSE06 on its mesh and at the main method's edges and valleys. Spin–orbit coupling is left out unless it's named, and starts with spin were tried in r²SCAN+rVV10. Each layer's type of structure is assumed, and it may never have been made in that form. The whole upper layer is shifted along the cell's long diagonal, and at each shift only its mean place in the plane is held. Each stacking keeps its symmetry, which in the hollows is threefold. Barriers and stresses are read from a Fourier series through those energies and slopes. Real bilayers switch by moving their walls, so the barrier gives no coercive field. The FFT grids are set by hand, so that compared runs share them, and VASP warns wherever one is under its accurate size.", "definitions": "In the eclipsed stacking the facing anions lie over each other, and the hollow ones are a third and two thirds of the cell's long diagonal from it. A stacking's letters are its planes' sites from the bottom, with capitals for the anions and a space between layers. Two layers are parallel if the sites run the same way from the first plane of each to its second. The binding energy is against the layers alone on the same lattice, per area of one interface, and a spacing is between the facing planes of atoms.", "known_errors": ["Against measurements, r²SCAN+rVV10's mean absolute error, as a share of their mean, is 16% for the steps of BN's and four dichalcogenides' parallel stacks of 2 to 6 layers (chiefly Wang et al., arXiv:2108.07659, and Cao et al., arXiv:2407.20303; 14 values, mostly too low; 18% in changes between like cases, with 13 of 16 the right way; mark met); 2.8% for a BN bilayer's steps up to 1.7 GPa (arXiv:2609.30491; 5 values, mostly too high; 13% in changes between like cases, with 10 of 10 the right way; mark met); 6% for the splittings at K between the layers of WSe₂ (2 values; 36% in changes between like cases, with 1 of 1 the right way; mark met); 7% for bilayers' shear modes (10 values, mostly too low; 29% in changes between like cases, with 4 of 4 the right way; mark met); 6% for their breathing modes (7 values, mostly too low; 48% in changes between like cases, with 5 of 5 the right way; mark met); 51% for a shear wall's width in WS₂ (Weston et al., arXiv:1911.12664, who don't define it; 1 value, too high; mark missed); 0.3% for hexagonal layers' lattice constants, against their bulk crystals' (11 values, mostly too high; 2.2% in changes between like cases, with 53 of 53 the right way; mark met); 1.6% for the distances between layers' middles, against their bulk crystals' (13 values, mostly too high; 3.4% in changes between like cases, with 67 of 67 the right way; mark met). The marks are our own, and were set beforehand.", "Barriers and binding energies weren't checked against measurements. In an early sample of these bilayers, the bridge's energy differs from the RPA's by 6% (40 cases, and 30% at worst) in r²SCAN+rVV10, and by 77% (40 cases, mostly above, and 124% at worst) in HSE06-D3(BJ). Neither the RPA nor HSE06-D3(BJ) has its own spacings, on which that energy depends steeply.", "The LDA has no long-range dispersion. Its binding energies in an early sample of bilayers differ from r²SCAN+rVV10's by 34% (144 cases, mostly below, and 50% at worst).", "In an early sample, Quantum ESPRESSO differs from VASP by 7% (47 cases, mostly below, and at worst −9.9 against +1.9 mV) in the step, and 11% (56 cases, mostly below, and 18% at worst) in the bridge's energy. Each such percentage is the sum of the differences' sizes over the sum of the values'. A later case can differ by more than the sample's worst.", "A Janus layer's own step differs between the codes through Quantum ESPRESSO's potentials, which were made for PBE. In one MoSSe layer its step is 11% under VASP's with PseudoDojo's and 5% over with SG15's, while harder potentials move VASP's by under 2%.", "Band edges and gaps weren't checked against measurements. These methods' gaps, HSE06's included, are usually under a free layer's quasiparticle gap."], "layers_from_the_bottom": [{"layer": "CdBr₂", "structure": "octahedral (T)", "r²SCAN+rVV10": {"own_lattice_constant_A": 3.966, "strain_percent": 0.0, "size_of_its_own_step_V": 0.0}}], "symmetry": "The pair has a centre of inversion at every shift, so no stacking has a dipole, and it isn't a sliding ferroelectric.", "lattice_constant_A": {"r²SCAN+rVV10": 3.966, "rev-vdW-DF2": 3.98, "optB86b-vdW": 3.967, "LDA": 3.891}, "binding_energy_in_the_lower_hollow_meV_per_A2": {"r²SCAN+rVV10": 11.75, "LDA": 7.56}, "stackings": {"first hollow": {"sites": "AbC AbC", "spacing_A": {"r²SCAN+rVV10": 3.18, "rev-vdW-DF2": 3.135, "optB86b-vdW": 3.143, "LDA": 3.013}, "upward_force_left_on_the_upper_layer_eV_per_A_per_cell": {"HSE06-D3(BJ)": -0.042}, "shear_mode_of_rigid_layers_per_cm": {"r²SCAN+rVV10": 13.2, "rev-vdW-DF2": 13.4, "optB86b-vdW": 13.4, "LDA": 13.9}, "breathing_mode_of_rigid_layers_per_cm": {"r²SCAN+rVV10": 25.9, "rev-vdW-DF2": 25.7, "optB86b-vdW": 25.8, "LDA": 26.6}, "gap_eV": {"r²SCAN+rVV10": 3.7, "rev-vdW-DF2": 2.907, "rev-vdW-DF2 with spin–orbit coupling": 2.749, "optB86b-vdW": 2.963, "LDA": 2.986, "HSE06": 4.306}, "valence_and_conduction_edges_against_the_vacuum_above_eV": {"r²SCAN+rVV10": [-7.543, -3.843], "rev-vdW-DF2": [-7.315, -4.408], "rev-vdW-DF2 with spin–orbit coupling": [-7.15, -4.4], "optB86b-vdW": [-7.264, -4.302], "LDA": [-7.201, -4.216], "HSE06": [-7.985, -3.679]}, "their_places": {"r²SCAN+rVV10": ["Γ, with 50% and 50% on the layers from the bottom", "Γ, with 50% and 50% on the layers from the bottom"], "rev-vdW-DF2 with spin–orbit coupling": ["Γ, with 50% and 50% on the layers from the bottom", "Γ, with 50% and 50% on the layers from the bottom"], "HSE06": ["Γ, with 50% and 50% on the layers from the bottom", "Γ, with 50% and 50% on the layers from the bottom"]}}, "second hollow": {"sites": "AbC BcA", "energy_over_the_first_hollow_meV_per_cell": {"r²SCAN+rVV10": -0.38, "LDA": 1.9, "HSE06-D3(BJ)": 2.48}, "spacing_A": {"r²SCAN+rVV10": 3.192, "rev-vdW-DF2": 3.18, "optB86b-vdW": 3.174, "LDA": 3.042}, "upward_force_left_on_the_upper_layer_eV_per_A_per_cell": {"HSE06-D3(BJ)": -0.037}, "shear_mode_of_rigid_layers_per_cm": {"r²SCAN+rVV10": 13.1, "rev-vdW-DF2": 12.3, "optB86b-vdW": 12.7, "LDA": 13.1}, "breathing_mode_of_rigid_layers_per_cm": {"r²SCAN+rVV10": 26.3, "rev-vdW-DF2": 25.4, "optB86b-vdW": 25.9, "LDA": 26.9}, "gap_eV": {"r²SCAN+rVV10": 3.702, "rev-vdW-DF2": 2.909, "rev-vdW-DF2 with spin–orbit coupling": 2.752, "optB86b-vdW": 2.964, "LDA": 2.988, "HSE06": 4.306}, "valence_and_conduction_edges_against_the_vacuum_above_eV": {"r²SCAN+rVV10": [-7.546, -3.844], "rev-vdW-DF2": [-7.317, -4.408], "rev-vdW-DF2 with spin–orbit coupling": [-7.152, -4.4], "optB86b-vdW": [-7.267, -4.303], "LDA": [-7.205, -4.217], "HSE06": [-7.988, -3.682]}, "their_places": {"r²SCAN+rVV10": ["Γ, with 50% and 50% on the layers from the bottom", "Γ, with 50% and 50% on the layers from the bottom"], "rev-vdW-DF2 with spin–orbit coupling": ["Γ, with 50% and 50% on the layers from the bottom", "Γ, with 50% and 50% on the layers from the bottom"], "HSE06": ["Γ, with 50% and 50% on the layers from the bottom", "Γ, with 50% and 50% on the layers from the bottom"]}}, "bridge": {"sites": "midway between the hollows", "energy_over_the_first_hollow_meV_per_cell": {"r²SCAN+rVV10": 13.37, "LDA": 13.69, "HSE06-D3(BJ)": 18.22}, "spacing_A": {"r²SCAN+rVV10": 3.314, "LDA": 3.161}, "upward_force_left_on_the_upper_layer_eV_per_A_per_cell": {"HSE06-D3(BJ)": -0.043}}, "eclipsed": {"sites": "AbC CaB", "energy_over_the_first_hollow_meV_per_cell": {"r²SCAN+rVV10": 61.28, "LDA": 50.79, "HSE06-D3(BJ)": 81.36}, "spacing_A": {"r²SCAN+rVV10": 3.86, "rev-vdW-DF2": 3.819, "optB86b-vdW": 3.801, "LDA": 3.722}, "upward_force_left_on_the_upper_layer_eV_per_A_per_cell": {"HSE06-D3(BJ)": -0.04}}}, "sliding_between_the_hollows": {"methods_agree_on_the_lower_hollow": "no", "barrier_from_the_lower_hollow_meV_per_cell": {"r²SCAN+rVV10": 13.75, "LDA": 13.7}, "barrier_from_the_lower_hollow_meV_per_A2": {"r²SCAN+rVV10": 1.01, "LDA": 1.045}, "barrier_from_the_higher_hollow_meV_per_cell": {"r²SCAN+rVV10": 13.37, "LDA": 11.8}, "largest_shear_stress_out_of_the_lower_hollow_MPa": {"r²SCAN+rVV10": 223.0, "LDA": 234.0}}, "r²SCAN+rVV10_along_the_long_diagonal": {"shift_from_the_eclipsed_stacking_A": [0.0, 1.145, 2.289, 2.862, 3.434, 4.007, 4.579, 5.724], "energy_meV_per_cell": [61.28, 39.68, 0.0, 7.72, 13.37, 7.54, -0.38, 39.7], "spacing_A": [3.86, 3.581, 3.18, 3.256, 3.314, 3.264, 3.192, 3.585]}, "r²SCAN+rVV10_structure_in_the_second_hollow": {"cell_A": [[3.4342, -1.9828, 0.0], [3.4342, 1.9828, 0.0], [0.0, 0.0, 24.0]], "fractional_positions": {"Br": "0.0000 0.0000 0.3021; 0.6667 0.6667 0.4335; 0.3333 0.3333 0.5665; 0.0000 0.0000 0.6979", "Cd": "0.3333 0.3333 0.3679; 0.6667 0.6667 0.6321"}}, "run_times": ["r²SCAN+rVV10 relaxation in VASP, 6 runs (3 to 6 atoms): 150 to 434 s each on 8 vCPUs (AMD EPYC).", "r²SCAN+rVV10 relaxation in VASP, 5 runs (6 atoms): 500 to 769 s each on 16 vCPUs (AMD EPYC).", "r²SCAN+rVV10 single point and bands in VASP, 2 runs (6 atoms): 172 to 272 s each on 16 vCPUs (AMD EPYC, Intel Xeon).", "r²SCAN+rVV10 single points in VASP, 2 runs (6 atoms): 862 to 1,008 s each on 8 vCPUs (AMD EPYC).", "rev-vdW-DF2 relaxation in VASP, 10 runs (3 to 6 atoms): 43 to 481 s each on 8 vCPUs (AMD EPYC, Intel Xeon).", "rev-vdW-DF2 single point and bands in VASP, 2 runs (6 atoms): 87 to 131 s each on 16 vCPUs (AMD EPYC).", "rev-vdW-DF2 single point and bands with spin–orbit coupling in VASP, 2 runs (6 atoms): 291 to 317 s each on 32 vCPUs (AMD EPYC, Intel Xeon).", "rev-vdW-DF2 single points in VASP, 2 runs (6 atoms): 265 to 345 s each on 8 vCPUs (AMD EPYC, Intel Xeon).", "optB86b-vdW relaxation in VASP, 10 runs (3 to 6 atoms): 45 to 569 s each on 8 vCPUs (AMD EPYC, Intel Xeon).", "optB86b-vdW single point and bands in VASP, 2 runs (6 atoms): 86 s each on 16 vCPUs (AMD EPYC).", "optB86b-vdW single points in VASP, 2 runs (6 atoms): 309 to 335 s each on 8 vCPUs (AMD EPYC).", "LDA relaxation in VASP, 10 runs (3 to 6 atoms): 20 to 474 s each on 8 vCPUs (AMD EPYC, Intel Xeon).", "LDA single point and bands in VASP, 2 runs (6 atoms): 54 to 91 s each on 8 vCPUs (AMD EPYC, Intel Xeon).", "LDA single points in VASP, 2 runs (6 atoms): 120 to 284 s each on 8 vCPUs (AMD EPYC, Intel Xeon).", "HSE06-D3(BJ) single point in VASP, 4 runs (6 atoms): 295 to 494 s each on 32 vCPUs (AMD EPYC).", "r²SCAN+rVV10 single points with spin in VASP, 2 runs (6 atoms): 1,092 to 1,522 s each on 8 vCPUs (AMD EPYC).", "r²SCAN+rVV10 single points of the layers, together and alone, in VASP, 2 runs (6 atoms): 569 to 651 s each on 8 vCPUs (AMD EPYC).", "r²SCAN+rVV10 relaxation in VASP (6 atoms): 543 s on 32 vCPUs (AMD EPYC)."]}